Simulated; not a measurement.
{"formula": "Zn2SiO4", "space_group": "Pnma", "property": "self-trapping of a carrier as a small polaron", "of": {"carrier": "electron"}, "method": {"name": "r²SCAN supercell at one k-point, searched from several distortions in PBEsol, with the carrier's self-interaction avoided by taking its energy from an orbital of the distorted, neutral cell and its forces from a run with a twentieth of it", "program": "VASP 6.6.1, with our DFT code for the permittivities", "known_error": "In 34 cases in oxides and halides, of which only three were free holes, it agreed with measurement on whether a carrier traps itself."}, "notes": ["A starting distortion around a single atom was calculated for Zn, and for no other element.", "Only a few of the crystal's bonds and sites were distorted, so a trap elsewhere isn't ruled out.", "The remaining notes are on the crystal's structure and ground state.", "The measured crystal that matches it was made under high pressure, and may be only metastable at normal pressure.", "A real form can lie above another if it is made at high pressure or temperature. DFT can also misrank two forms, as r²SCAN puts rutile above anatase, and hcp Co above bcc.", "The gap in r²SCAN is typically 20 to 30% too narrow, by our tests."], "caution": "The crystal's structure or ground state is in some doubt; see the notes after the results.", "values": {"trapping_energy_eV": 0.0}, "structure": {"cell": {"a": 10.279, "b": 6.657, "c": 5.064}, "sites": [["Zn", "8d", 0.156, 0.0004, 0.1755], ["Si", "4c", 0.4079, 0.25, 0.1767], ["O", "4c", 0.0606, 0.25, 0.2383], ["O", "4c", 0.3878, 0.25, 0.8567], ["O", "8d", 0.1629, 0.5497, 0.795]], "relaxed_in": "r²SCAN", "starting_structure": "a measured one from the Crystallography Open Database"}, "ground_state": {"method": "r²SCAN", "program": "our DFT code", "energy_above_hull_meV_per_atom": 14, "magnetic_order": "none"}, "notes_on_the_results": {"notes": ["The supercell has 112 atoms, and its images lie 12.1 Å apart. In that cell, at one mean-value k-point, away from Γ, VASP relaxed two starting distortions with PBEsol, in which none bound the electron, and then the likeliest of them with r²SCAN. In r²SCAN, at that k-point, the undistorted cell's lowest empty orbital is 48% on Zn, 45% on O and 6% on Si, counting only what lies within spheres about the atoms, which would miss much of it if it is s-like.", "No self-trapped electron was found. From the likeliest starting structure it spread too far to count as localised in both functionals, even when the forces that it exerts on the atoms were artificially increased. So the trapping energy is given as 0. A large polaron, wider than the cell, isn't ruled out.", "The remaining notes are on the crystal's structure and ground state.", "The crystal lies 14 meV per atom above another structure of this formula, a measured one (COD 9007627) in space group R-3."]}, "run_times": {"this_property": ["Our DFT code, r²SCAN single point (28 atoms, 36 k-points): 15 s on 4 vCPUs (AMD EPYC).", "Our DFT code, r²SCAN DFPT Γ-point phonons, permittivity and Born charges with their ground state (28 atoms, 36 k-points, further k-points of its own for the field's response): 82 s on 16 vCPUs (AMD EPYC)."]}}